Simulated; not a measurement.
{"formula": "Ca2PdZn4Ge3", "space_group": "P-4m2", "property": "relaxed structure and formation energy", "method": {"name": "r²SCAN", "program": "dft", "known_error": "On alloys and other crystals with few anions or none in our tests, it missed measured formation enthalpies by 0.05 eV per atom and volumes by 1.5% on average. Its competing phases and elements may have used any of our builds. Put on one zero, their energies agreed within 0.13 meV per atom in nine of ten, but about one magnetic run in fifty ended in another state."}, "notes": ["A learned potential took the relaxation's first steps, and DFT finished it. No distortion of lower symmetry was looked for, except any that an order of spins or orbitals brings, so the crystal may be unstable against one.", "The hull is built from a list of measured and predicted phases of these elements, in the same method. Most of those were relaxed by a learned potential and then loosely by DFT, which in a few left the potential's cell as it was.", "In our tests the cohesive energies of 22 transition metals missed by 0.4 eV per atom on average, and a compound carries its elements' errors in proportion.", "The states at the Fermi level are averaged over about 0.1 eV.", "A label such as Zn1 counts that element's sites, in the structure's order.", "Our list of phases has no other structure of this formula, so none was compared."], "structure": {"cell": {"a": 4.149, "c": 10.788}, "sites": [["Ca", "2g", 0, 0.5, 0.2477], ["Pd", "1a", 0, 0, 0], ["Zn", "1c", 0.5, 0.5, 0.5], ["Zn", "1d", 0, 0, 0.5], ["Zn", "2g", 0, 0.5, 0.8645], ["Ge", "1b", 0.5, 0.5, 0], ["Ge", "2g", 0, 0.5, 0.6388]], "relaxed_in": "r²SCAN", "before_relaxation": {"source": "a calculated one from the Alexandria database", "space_group": "P-4m2", "cell": {"a": 4.203, "c": 10.879}, "sites": [["Ca", "2g", 0, 0.5, 0.2478], ["Pd", "1a", 0, 0, 0], ["Zn", "1c", 0.5, 0.5, 0.5], ["Zn", "1d", 0, 0, 0.5], ["Zn", "2g", 0, 0.5, 0.8648], ["Ge", "1b", 0.5, 0.5, 0], ["Ge", "2g", 0, 0.5, 0.6388]]}}, "values": {"formation_energy_eV_per_atom": -0.455, "energy_above_hull_meV_per_atom": 55, "cohesive_energy_eV_per_atom": 3.03, "band_gap_eV": 0.0, "states_at_fermi_level_per_eV_per_atom": 0.29, "unenhanced_sommerfeld_coefficient_mJ_per_K2_per_mol_of_atoms": 0.69, "density_g_per_cm3": 5.95, "volume_Å3_per_atom": 18.57, "magnetic_order": "none", "dimensions_of_bonding": 3, "is_polar": false, "nearest_neighbours_Å": {"Zn–Ge": 2.43, "Pd–Zn": 2.54, "Ca–Zn": 3.17}, "neighbours": {"Ca": "8 Zn (4 at 3.17 and 4 at 3.42 Å), 6 Ge (4 at 3.18 and 2 at 3.38 Å) and 2 Pd at 3.38 Å", "Pd": "4 Zn at 2.54 Å, 4 Ge at 2.93 Å and 4 Ca at 3.38 Å [distorted cuboctahedron]", "Zn1 and Zn2": "4 Ge at 2.56 Å, 4 Zn at 2.93 Å and 4 Ca at 3.42 Å", "Zn3": "3 Ge (1 at 2.43 and 2 at 2.54 Å), 2 Pd at 2.54 Å and 4 Ca at 3.17 Å", "Ge1": "4 Zn at 2.54 Å, 4 Pd at 2.93 Å and 4 Ca at 3.38 Å [distorted cuboctahedron]", "Ge2": "5 Zn (1 at 2.43 and 4 at 2.56 Å) and 4 Ca at 3.18 Å"}, "lowest_mixture_of_other_formulas": [{"formula": "CaZnGe", "space_group": "P6_3/mmc", "share_of_atoms": 0.48, "formation_energy_eV_per_atom": -0.624, "structure_is_from": "the Materials Project"}, {"formula": "PdZn3", "space_group": "I4/mmm", "share_of_atoms": 0.32, "formation_energy_eV_per_atom": -0.376, "structure_is_from": "the Materials Project"}, {"formula": "Ca2PdGe3", "space_group": "P6/mmm", "share_of_atoms": 0.12, "formation_energy_eV_per_atom": -0.746}, {"formula": "Ge", "share_of_atoms": 0.08}], "energy_above_that_mixture_meV_per_atom": 55}, "notes_on_the_results": {"notes": ["The formation energy is relative to fcc Ca, fcc Pd (ferromagnetic in r²SCAN, unlike the real metal; the moments lower that metal by about 10 meV per Pd atom), hcp Zn and diamond Ge.", "No lower state came from starting with parallel spins."]}, "run_times": {"relaxation_and_ground_state": ["The learned potential PET-MAD, first guess at the structure, which DFT may not use (10 atoms): 12 s on 4 vCPUs (AMD EPYC).", "r²SCAN single point, 5 runs (10 atoms): from 13 s (196 k-points, light settings) to 28 s (486 k-points) on 4 vCPUs (AMD EPYC), summing to 1.7 min.", "r²SCAN relaxation (10 atoms, 196 k-points, 5 steps): 25 s on 4 vCPUs (AMD EPYC).", "r²SCAN relaxation (10 atoms, 486 k-points, 5 steps): 19 s on 16 vCPUs (AMD EPYC).", "r²SCAN single point with band energies (10 atoms, 256 k-points, bands at 126 k-points): 13 s on 16 vCPUs (AMD EPYC).", "Together these used 18 vCPU-minutes."]}}